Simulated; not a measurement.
{"formula": "C30H30N2O16Y2", "space_group": "P-1", "property": "effective masses", "method": {"name": "r²SCAN+rVV10 without spin–orbit coupling or phonons, as the bare bands' conductivity masses, averaged over each edge's carriers at 300 K", "program": "The DFT code and BoltzTraP2 26.3.1"}, "notes": ["A carrier's mass is the harmonic mean over directions.", "The distance to the next band is the least at one k-point, among the states within 0.1 eV of the edge.", "A density-of-states mass gives the effective density of states at 300 K, and can lie under the conductivity mass where a band isn't parabolic.", "Values are capped at 50 mₑ. A heavier mass is only rough, and the interpolation's noise can make it far too light.", "Coordinates of k are in the reciprocal axes of the conventional cell.", "The remaining notes are on the crystal's structure and ground state.", "The gap in r²SCAN+rVV10 is typically 20 to 30% too narrow, by our tests."], "caution": "Some of these results are doubtful; see the notes after them.", "values": {"electron_mass_mₑ": "over 50", "electron_masses_by_direction_mₑ": {"at 14° from [11−1]": 34, "along [1−11]": "over 50", "at 12° from [1−1−1]": "over 50"}, "electron_density_of_states_mass_mₑ": 13, "effective_density_of_conduction_states_at_300_K_per_cm3": 1.1e+21, "conduction_bottom_at": "zone-boundary point k = (0.5, 0, 0.5)", "distance_to_the_next_conduction_band_eV": 0.15, "hole_mass_mₑ": 17, "hole_masses_by_direction_mₑ": {"at 11° from [01−1]": 7.2, "at 17° from b": 30, "normal to the bc plane": "over 50"}, "hole_density_of_states_mass_mₑ": 12, "effective_density_of_valence_states_at_300_K_per_cm3": 1e+21, "valence_top_at": "zone-boundary point k = (0.5, −0.5, 0)", "distance_to_the_next_valence_band_eV": 0.01}, "structure": {"cell": {"a": 8.499, "b": 10.203, "c": 10.746, "alpha": 61.94, "beta": 71.1, "gamma": 83.46}, "sites": [["N", "2i", 0.1219, 0.2252, 0.2925], ["H", "2i", 0.0883, 0.91, 0.5524], ["H", "2i", 0.0337, 0.7728, 0.5118], ["H", "2i", 0.0346, 0.3321, 0.8877], ["H", "2i", 0.0565, 0.1516, 0.1632], ["H", "2i", 0.0747, 0.4141, 0.6118], ["H", "2i", 0.1279, 0.7202, 0.6521], ["H", "2i", 0.1396, 0.1626, 0.7333], ["H", "2i", 0.1657, 0.0224, 0.2833], ["H", "2i", 0.2502, 0.6211, 0.9815], ["H", "2i", 0.2301, 0.4197, 0.6612], ["H", "2i", 0.2972, 0.9706, 0.8894], ["H", "2i", 0.2733, 0.1806, 0.1208], ["H", "2i", 0.3475, 0.3397, 0.175], ["H", "2i", 0.4688, 0.739, 0.6964], ["H", "2i", 0.5188, 0.9446, 0.7448], ["Y", "2i", 0.3688, 0.5653, 0.3411], ["C", "2i", 0.0415, 0.7962, 0.5986], ["C", "2i", 0.0173, 0.4063, 0.9364], ["C", "2i", 0.0791, 0.0911, 0.85], ["C", "2i", 0.0886, 0.892, 0.0862], ["C", "2i", 0.1405, 0.5691, 0.9894], ["C", "2i", 0.1576, 0.4744, 0.9258], ["C", "2i", 0.167, 0.9841, 0.9362], ["C", "2i", 0.1826, 0.7714, 0.1749], ["C", "2i", 0.1562, 0.14, 0.2105], ["C", "2i", 0.2323, 0.3249, 0.2652], ["C", "2i", 0.3258, 0.4449, 0.8473], ["C", "2i", 0.4478, 0.7637, 0.4409], ["C", "2i", 0.4844, 0.8533, 0.6107], ["C", "2i", 0.4757, 0.8852, 0.472], ["C", "2i", 0.5099, 0.9676, 0.6382], ["O", "2i", 0.1115, 0.6887, 0.3124], ["O", "2i", 0.1821, 0.4664, 0.5789], ["O", "2i", 0.2092, 0.398, 0.3348], ["O", "2i", 0.33, 0.7507, 0.1131], ["O", "2i", 0.3398, 0.3639, 0.7833], ["O", "2i", 0.3859, 0.7954, 0.3392], ["O", "2i", 0.4529, 0.502, 0.8423], ["O", "2i", 0.4845, 0.6313, 0.517]], "relaxed_in": "r²SCAN+rVV10", "starting_structure": "a measured one from the Crystallography Open Database"}, "ground_state": {"method": "r²SCAN+rVV10", "program": "dft", "energy_above_hull_meV_per_atom": 147, "magnetic_order": "none"}, "notes_on_the_results": {"notes": ["The conduction band comes within 0.02 eV of its bottom at the zone-boundary point k = (0.5, −0.5, 0) too.", "Electrons, whose edge lies at the zone-boundary point k = (0.5, 0, 0.5): 34.1 mₑ at 14° from [11−1], 69 along [1−11] and 670 at 12° from [1−1−1], with a harmonic mean of 66. Their band comes within 0.02 eV of that edge at the zone-boundary point k = (0.5, −0.5, 0), where the gap counts as direct. Their density-of-states mass, with all bands and valleys, is 12.5 mₑ. At the edge's own wavevector, the next band lies 0.22 eV higher. Among the states within 0.1 eV of the edge, that vertical distance falls to about 0.15 eV.", "Holes, whose edge lies at the zone-boundary point k = (0.5, −0.5, 0): 7.19 mₑ at 11° from [01−1], 29.9 at 17° from b and 250 normal to the bc plane, with a harmonic mean of 17.0. Their density-of-states mass, with all bands and valleys, is 11.7 mₑ. At the edge's own wavevector, the next band lies 0.20 eV lower. Among the states within 0.1 eV of the edge, that vertical distance falls to about 0.01 eV.", "HSE06 puts the valence top at zone-boundary point k = (0.5, 0, 0.5), so the holes' masses may differ from these.", "The remaining notes are on the crystal's structure and ground state.", "Its volume ends 6% smaller than in the measured structure from which it began."], "on_the_method": {"known_error": "We have no test on bands as narrow as its electrons' and holes', whose masses depend strongly on the functional, and whose real carriers often hop as small polarons."}}, "run_times": {"this_property": ["r²SCAN+rVV10 single point with band energies, 4 runs (80 atoms, 18 k-points): from 23 s (bands at 42 k-points) to 88 s (bands at 320 k-points) on 16 vCPUs (AMD EPYC), summing to 4.0 min.", "BoltzTraP2, band interpolation and Boltzmann transport (80 atoms, 12 bands, 212 irreducible k-points): 3 s on 4 vCPUs (Intel Xeon).", "Together these used 65 vCPU-minutes."]}}